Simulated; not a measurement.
{"defect": "a vacancy of O", "place": "0.4 Å into the amorphous La₂O₃ from interface 2, amorphous La₂O₃ over amorphous HfO₂", "stack": "amorphous La₂O₃ on amorphous HfO₂", "series": ["the O vacancy in a stack of amorphous La₂O₃ on amorphous HfO₂, by its depth at interface 2, amorphous La₂O₃ over amorphous HfO₂"], "model": "The clean cell has 210 atoms and is 11.0 × 11.0 Å in the plane. It repeats 13 Å of amorphous La₂O₃ and 12 Å of amorphous HfO₂, with no vacuum. The periodic stack has 13 Å of amorphous La₂O₃ and 12 Å of amorphous HfO₂, with two abrupt interfaces and no hydrogen. Both glasses were melted and quenched together, with walls to keep their cations from mixing, on the learned potential NEP89, and then annealed on the learned potential PET-MAD, while a restraint kept the layers from polarising along the normal. This one was chosen from 8 that r²SCAN relaxed, by their energies, gaps, built-in fields and odd coordinations. r²SCAN aged it by keeping whichever of 280 local disturbances lowered it, and relaxed its atoms and its period at a fixed area. It is one model of many possible local structures.", "method": "Plane-wave PAW DFT in our DFT code, with waves that fade out about a cutoff of 510 eV and end at 561, the one k-point (¼, ¼, ¼) and 0.01 eV of Gaussian smearing. The meta-GGA r²SCAN and the screened hybrid HSE06 each relaxed all the atoms, at a fixed lattice. The learned potential PET-MAD, which knows no charge, relaxed 40 starts near this site and proposed 6 forms. Rough neutral single points, and then the relaxed states' orbitals, suggested which charges could be stable with the Fermi level between about -0.7 and 5.0 eV on HSE06's scale below. No charge past ±4 was tried, nor past ±2 in a cell that differs from the clean one only by an O atom or an added H. r²SCAN relaxed the likeliest forms, and some that were built by rule, with the charge +2, +1 or 0. In each charge that it held, it also relaxed any new form among the lowest two that another learned potential found from those forms and 32 or more distortions. That search had two rounds, whose starts and forms are counted together, repeats included. The second had more and other distortions, and handed up to twice as many forms to r²SCAN. HSE06 relaxed the lowest of them and further starts, with the charge +2, +1 or 0. Each charge's lowest state was then solved again, in every functional, with a free spin and a search for lower electronic states. A charge counts only if it stays at the defect. Its periodic images are removed by this study's own solution of Komsa and Pasquarello's model, with a Gaussian charge and a fitted dipole between layers of calculated permittivity, lined up at the far atoms. As a check, HSE06 relaxed each state again in a cell of twice the area, without that search. A layer's band edges are calculated apart, in the same functional on a k-mesh, and lined up by the potential at its inner atoms. They are the bulk material's, and lack a thin layer's confinement, though a monolayer's are those of the lone sheet. A crystal's have r²SCAN's shift from spin–orbit coupling, which nothing else has, and a glass's lie in the tails of its bands. No energy has vibrations or temperature.", "known_errors": "Against 10 measured levels of dangling bonds at Si and SiC under SiO₂, HSE06 was 0.58 eV off on average (28% of the gap). That failed our check, as it did no better between like cases than predicting no change. On Si its +1/0 levels were on average 0.31 eV too low (28%), and its 0/−1 levels 0.13 eV too high (12%). On SiC those of a C adatom over a second-layer C, which may not be the measured centre, were 2.01 eV too high (62%). Against 46 measured levels of main-group defects in bulk crystals, placed in the middle of such stacks' channels, HSE06 gave a value for 43, and was 0.13 eV off on average (7% of the gap). That missed our marks, but beat predicting no change between like cases. Against 24 measured levels of transition metals placed likewise, HSE06 was 0.18 eV off on average (13% of the gap). That passed our check. Against 9 measured levels in insulators, which are less surely assigned, HSE06 gave a value for 7, and was 0.54 eV off on average (8% of the insulator's calculated gap), mostly too low. That missed our marks, but beat predicting no change between like cases. Against 36 measured valence offsets at insulators, HSE06 was 0.73 eV off on average (36% of their size), mostly too low. That missed our marks, but beat predicting no change between like cases. HSE06's isotropic hyperfine couplings were a median of 22% from 9 measured ones. That missed our marks, but beat predicting no change between like cases. A 4×4 k-mesh moved r²SCAN's formation energies of seven defects by up to 0.03 eV (about 1%) in a stack on Si that is 12 Å wide, and a Si vacancy's by 0.18 eV (about 5%) in one of 11 Å. The search for forms had one round unless the method says two, and it can miss a lower one, above all in a glass. After one round, a harder search put some charge over 0.1 eV lower in r²SCAN in 18 of 70 random defects, by 0.55 eV on average (19% of those formation energies) and up to 1.3. After two, a third round did so in 8 of 50 others, by 0.47 eV on average (23% of those formation energies) and up to 1.0. A state with fewer than two unpaired electrons had our DFT code's light search for lower electronic states, and its standard one lowered none of 180 such states. In 139 defects, VASP's r²SCAN levels on the same structures differed by 0.02 eV on average (0.8% of the first layer's HSE06 gap).", "notes": ["In HSE06's charge +2 every held start rebonded, so that the defect left the site at which it was made, or spread into the glass. A level to a charge that stayed includes that rearrangement, which needn't be undone when the carrier returns.", "No vacancy was annealed. An ionic glass can close up around an ionised one, so charge +2 may reach lower forms, which would raise its levels. In two bulk cells of amorphous IGZO, anneals gained 0.5 to 0.9 eV, though much of that may have been the glass's own ageing.", "A level within about 1 eV of an edge of amorphous La₂O₃ may be that of a carrier which the glass traps by itself, beside the defect."], "conventions": "Edges, levels and orbitals count from each functional's own valence edge of amorphous La₂O₃, where that layer comes nearest to the defect. A formation energy has the Fermi level there, and exchanges atoms with O₂ molecules. Atoms keep their numbers in the clean stack. The near atoms' places count from the defect's centre, with z across the layers. Each is at its periodic image nearest that, so a bond may cross the cell's edge. An IAO charge is an atom's charge in our DFT code's intrinsic atomic orbitals. A distortion includes any shift of whole layers against each other, which so small a cell can exaggerate.", "the_site_in_the_clean_stack_in_HSE06": {"atoms": [{"atom": "O161", "bonds_angstrom": ["Hf 2.047", "La 2.408", "La 2.535", "La 2.786"], "bond_angles_degrees": [89.1, 94.1, 102.5, 106.6, 129.1, 131.6], "iao_charge": -0.75}], "distances_between_its_neighbours_angstrom": [3.37, 3.58, 3.65, 3.8, 4.46, 4.85]}, "band_edges_eV": {"HSE06": {"amorphous La₂O₃": {"valence": 0.0, "conduction": 4.72}, "amorphous HfO₂": {"valence": -0.74, "conduction": 4.81}}, "HISS": {"amorphous La₂O₃": {"valence": 0.0, "conduction": 5.35}, "amorphous HfO₂": {"valence": -0.89, "conduction": 5.47}}, "TASK": {"amorphous La₂O₃": {"valence": 0.0, "conduction": 4.85}, "amorphous HfO₂": {"valence": -0.74, "conduction": 4.58}}, "r²SCAN": {"amorphous La₂O₃": {"valence": 0.0, "conduction": 3.73}, "amorphous HfO₂": {"valence": -0.65, "conduction": 3.8}}}, "lowest held charges as the Fermi level rises through the gap of amorphous La₂O₃": {"HSE06": ["+2", "+1", "0"], "HISS": ["+2", "+1", "0"], "TASK": ["+2", "+1", "0"], "r²SCAN": ["+2", "+1", "0"]}, "charge_transition_levels": [{"charges": "+2/+1", "eV": {"HSE06": 3.29, "HISS": 3.79, "TASK": 2.87, "r²SCAN": 2.56}, "against amorphous La₂O₃": {"in the gap": ["HSE06", "HISS", "TASK", "r²SCAN"]}, "in_HSE06": {"both_charges_can_be_the_lowest": true, "mass_weighted_distortion_angstrom_root_u": 8.2, "note": "The two charges differ in their bonds, so the distortion and any relaxation energy include that rebonding, which may have a barrier.", "from the edges of amorphous La₂O₃, eV": {"over_valence": 3.29, "under_conduction": 1.43}, "from the edges of amorphous HfO₂, eV": {"over_valence": 4.03, "under_conduction": 1.52}, "at the fixed atoms of charge +2": {"vertical_level_eV": 4.33}, "at the fixed atoms of charge +1": {"vertical_level_eV": 2.13}, "eV in a cell of twice the area": 3.25}}, {"charges": "+1/0", "eV": {"HSE06": 3.8, "HISS": 4.36, "TASK": 3.65, "r²SCAN": 3.14}, "against amorphous La₂O₃": {"in the gap": ["HSE06", "HISS", "TASK", "r²SCAN"]}, "in_HSE06": {"both_charges_can_be_the_lowest": true, "mass_weighted_distortion_angstrom_root_u": 6.6, "note": "The two charges differ in their bonds, so the distortion and any relaxation energy include that rebonding, which may have a barrier.", "from the edges of amorphous La₂O₃, eV": {"over_valence": 3.8, "under_conduction": 0.92}, "from the edges of amorphous HfO₂, eV": {"over_valence": 4.54, "under_conduction": 1.01}, "at the fixed atoms of charge +1": {"vertical_level_eV": 4.64, "relaxation_energy_eV": 0.84}, "at the fixed atoms of charge 0": {"vertical_level_eV": 2.96, "relaxation_energy_eV": 0.84}, "eV in a cell of twice the area": 3.81}}], "charge_states": [{"charge": "+2", "formation_energy_eV": {"HSE06": -0.71, "HISS": -1.41, "r²SCAN": 0.95}, "in_HSE06": {"net_spin_moment_mu_B": 0, "atoms": [{"atom": "Hf122", "bonds_angstrom": {"O201": 2.021, "O209": 2.045, "O63": 2.07, "O153": 2.106, "O84": 2.107, "O53": 2.173}, "iao_charge": 1.48, "iao_charge_in_the_clean_stack": 1.52}, {"atom": "La19", "bonds_angstrom": {"O202": 2.24, "O155": 2.271, "O182": 2.434, "O78": 2.529, "O70": 2.602, "O180": 2.658, "O63": 2.921}, "iao_charge": 1.09, "iao_charge_in_the_clean_stack": 1.05}, {"atom": "La5", "bonds_angstrom": {"O57": 2.254, "O50": 2.299, "O197": 2.318, "O53": 2.424, "O60": 2.781, "O153": 3.064}, "iao_charge": 1.11, "iao_charge_in_the_clean_stack": 1.11}, {"atom": "La24", "bonds_angstrom": {"O202": 2.359, "O168": 2.396, "O70": 2.397, "O54": 2.439, "O164": 2.468, "O184": 2.599, "O209": 2.777, "O66": 3.134}, "iao_charge": 1.06, "iao_charge_in_the_clean_stack": 1.11}, {"atom": "La8", "bonds_angstrom": {"O77": 2.311, "O68": 2.326, "O86": 2.339, "O138": 2.468, "O73": 2.5, "O204": 3.03}, "iao_charge": 1.07, "iao_charge_in_the_clean_stack": 1.1}, {"atom": "O70", "bonds_angstrom": {"La24": 2.397, "La7": 2.492, "La19": 2.602, "La33": 2.681}, "bond_angles_degrees": [78.9, 87.6, 94.1, 113.9, 140.3, 156.7], "iao_charge": -0.78, "iao_charge_in_the_clean_stack": -0.74}, {"atom": "La18", "bonds_angstrom": {"O44": 2.387, "O181": 2.409, "O56": 2.409, "O51": 2.423, "O37": 2.568, "O38": 2.728}, "iao_charge": 1.13, "iao_charge_in_the_clean_stack": 1.14}, {"atom": "O66", "bonds_angstrom": {"La1": 2.231, "La36": 2.483, "La7": 2.561, "La24": 3.134}, "bond_angles_degrees": [72.1, 83.2, 83.2, 101.5, 103.2, 142.5], "iao_charge": -0.74, "iao_charge_in_the_clean_stack": -0.73}], "distances_across_the_defect_angstrom": {"La19–La24": 3.66, "Hf122–La5": 3.74, "Hf122–La19": 4.0, "Hf122–La24": 4.25, "La19–La5": 4.93, "La5–La24": 5.24}, "new_bonds_angstrom": {"La19–O70": 2.6, "La24–O66": 3.13, "La24–O70": 2.4}, "broken_bonds_angstrom": {"La8–O70": 4.28, "La18–O66": 3.63}, "largest_move_of_a_host_atom_angstrom": {"within 5 Å": 1.55, "beyond": 0.76}, "localised_orbitals": [{"eV": 4.18, "spin": "both", "filling": 0.0, "share_on_the_near_atoms": 0.79, "largest_shares": {"Hf122": 0.2, "La19": 0.11, "La5": 0.11, "O70": 0.07}}], "included_correction_for_periodic_images_eV": 0.1, "near_atoms_angstrom": {"Hf122": [-1.15, 0.5, -1.99], "O70": [1.0, -1.3, 1.71], "La19": [2.3, -0.88, -0.5], "O209": [-2.01, -1.1, -1.05], "O202": [0.76, -2.35, -1.19], "O153": [0.1, 2.18, -1.7], "O53": [-2.37, 1.47, -0.48], "O63": [0.71, 0.03, -2.78], "La5": [-0.91, 2.46, 1.18], "La24": [-0.61, -2.75, 0.69], "O168": [-2.27, -1.42, 1.81], "O78": [3.13, 0.85, 1.14], "O197": [-0.22, 1.46, 3.15], "La7": [-0.67, -0.87, 3.5], "O50": [1.19, 3.39, 1.33], "Hf118": [1.83, 1.83, -2.9], "O182": [3.32, 0.9, -1.82], "La9": [-3.88, -0.17, 0.72], "O201": [-1.65, -0.47, -3.69], "O84": [-2.14, 2.09, -2.96], "O164": [-1.56, -3.71, -1.38], "O155": [3.67, -2.37, 0.52], "La33": [3.54, -1.34, 2.58], "O60": [-0.83, 4.49, -0.73], "O180": [3.86, -1.75, -2.47], "O54": [0.72, -4.72, 1.24], "O57": [-2.0, 3.68, 2.73], "O66": [-1.31, -3.34, 3.69], "O184": [-2.38, -4.59, 1.2], "La36": [-3.64, -3.32, 2.85], "O68": [0.27, -1.26, 5.65], "O138": [3.59, -3.1, 4.07], "La1": [-0.59, -5.39, 3.17], "La8": [1.59, -3.17, 5.52], "O73": [1.43, -5.28, 4.19], "O181": [-1.01, 4.55, 5.5], "O44": [-4.32, -4.76, 4.67], "O86": [3.34, -2.36, 6.84], "O51": [-3.13, -2.77, 6.8], "O77": [0.88, -4.36, 7.38], "La18": [-2.79, -5.15, 6.46], "O204": [3.38, 5.48, 6.2], "O37": [-3.94, 3.79, 7.47], "O38": [-5.2, -4.42, 7.51], "O56": [-2.4, -5.04, 8.83]}}, "change of HSE06's formation energy in a cell of twice the area, eV": 0.02}, {"charge": "+1", "formation_energy_eV": {"HSE06": 2.58, "HISS": 2.38, "r²SCAN": 3.51}, "in_HSE06": {"net_spin_moment_mu_B": 1, "atoms": [{"atom": "Hf122", "bonds_angstrom": {"O201": 2.064, "O209": 2.076, "O63": 2.117, "O153": 2.126, "O53": 2.169, "O84": 2.205}, "iao_charge": 1.36, "iao_charge_in_the_clean_stack": 1.52}, {"atom": "La19", "bonds_angstrom": {"O202": 2.247, "O155": 2.303, "O182": 2.385, "O78": 2.488, "O180": 2.632, "O63": 2.778}, "iao_charge": 0.98, "iao_charge_in_the_clean_stack": 1.05}, {"atom": "La5", "bonds_angstrom": {"O50": 2.299, "O57": 2.318, "O197": 2.329, "O53": 2.409, "O60": 2.809, "O153": 3.085}, "iao_charge": 1.02, "iao_charge_in_the_clean_stack": 1.11}, {"atom": "La24", "bonds_angstrom": {"O202": 2.34, "O168": 2.369, "O54": 2.429, "O70": 2.469, "O164": 2.48, "O184": 2.62, "O209": 2.733}, "iao_charge": 1.03, "iao_charge_in_the_clean_stack": 1.11}, {"atom": "La8", "bonds_angstrom": {"O77": 2.324, "O68": 2.332, "O86": 2.335, "O138": 2.479, "O73": 2.489, "O204": 3.039}, "iao_charge": 1.08, "iao_charge_in_the_clean_stack": 1.1}, {"atom": "O70", "bonds_angstrom": {"La7": 2.336, "La24": 2.469, "La33": 2.47}, "bond_angles_degrees": [92.2, 126.6, 141.2], "iao_charge": -0.77, "iao_charge_in_the_clean_stack": -0.74}], "distances_across_the_defect_angstrom": {"Hf122–La5": 3.57, "La19–La24": 3.66, "Hf122–La19": 3.79, "Hf122–La24": 4.07, "La19–La5": 4.8, "La5–La24": 5.12}, "new_bonds_angstrom": {"La24–O70": 2.47}, "broken_bonds_angstrom": {"La8–O70": 3.67}, "largest_move_of_a_host_atom_angstrom": {"within 5 Å": 0.98, "beyond": 0.22}, "hirshfeld_spins": {"Hf122": 0.31, "La19": 0.19, "La5": 0.16, "La24": 0.08}, "hyperfine_couplings_MHz": [{"atom": "La19", "isotope": "La-139", "isotropic": 203.7, "principal_values": [185.3, 188.7, 237.0]}, {"atom": "La5", "isotope": "La-139", "isotropic": 187.8, "principal_values": [171.2, 172.0, 220.2]}, {"atom": "Hf122", "isotope": "Hf-177", "isotropic": 189.5, "principal_values": [176.6, 177.6, 214.5]}, {"atom": "La24", "isotope": "La-139", "isotropic": 37.6, "principal_values": [32.9, 33.1, 46.8]}], "localised_orbitals": [{"eV": 2.56, "spin": "up", "filling": 1.0, "share_on_the_near_atoms": 0.89, "largest_shares": {"Hf122": 0.28, "La19": 0.14, "La5": 0.12, "O153": 0.06}}, {"eV": 4.41, "spin": "down", "filling": 0.0, "share_on_the_near_atoms": 0.77, "largest_shares": {"Hf122": 0.18, "La19": 0.13, "La5": 0.12, "La24": 0.05}}], "included_correction_for_periodic_images_eV": 0.02, "near_atoms_angstrom": {"Hf122": [-1.07, 0.47, -1.87], "La19": [2.28, -0.8, -0.62], "O209": [-2.08, -1.13, -1.02], "O202": [0.78, -2.37, -1.22], "La5": [-0.84, 2.39, 1.13], "La24": [-0.59, -2.69, 0.65], "O53": [-2.39, 1.46, -0.46], "O153": [0.12, 2.23, -1.79], "O63": [0.78, 0.04, -2.8], "O70": [1.02, -1.64, 2.2], "O168": [-2.24, -1.55, 1.9], "O78": [3.06, 0.82, 1.1], "O197": [-0.21, 1.43, 3.16], "La7": [-0.69, -0.82, 3.56], "O50": [1.22, 3.4, 1.31], "La9": [-3.86, -0.22, 0.73], "Hf118": [1.84, 1.86, -2.94], "O182": [3.36, 0.93, -1.85], "O201": [-1.59, -0.48, -3.63], "O84": [-2.14, 2.08, -2.93], "O164": [-1.54, -3.72, -1.39], "O155": [3.6, -2.34, 0.47], "La33": [3.45, -1.38, 2.56], "O60": [-0.83, 4.47, -0.76], "O54": [0.65, -4.72, 1.18], "O180": [3.85, -1.73, -2.51], "O57": [-2.0, 3.63, 2.72], "O184": [-2.34, -4.56, 1.21], "O68": [0.21, -1.3, 5.69], "O138": [3.63, -3.12, 4.09], "La8": [1.57, -3.17, 5.48], "O73": [1.42, -5.27, 4.15], "O86": [3.28, -2.37, 6.85], "O77": [0.85, -4.37, 7.34], "O204": [3.37, 5.48, 6.18]}}, "change of HSE06's formation energy in a cell of twice the area, eV": -0.02}, {"charge": "0", "formation_energy_eV": {"HSE06": 6.39, "HISS": 6.74, "r²SCAN": 6.65}, "in_HSE06": {"net_spin_moment_mu_B": 0, "atoms": [{"atom": "Hf122", "bonds_angstrom": {"O209": 2.085, "O201": 2.101, "O153": 2.137, "O63": 2.145, "O53": 2.149, "O84": 2.307}, "iao_charge": 1.31, "iao_charge_in_the_clean_stack": 1.52}, {"atom": "La19", "bonds_angstrom": {"O202": 2.279, "O155": 2.311, "O182": 2.373, "O78": 2.49, "O180": 2.658, "O63": 2.719}, "iao_charge": 0.86, "iao_charge_in_the_clean_stack": 1.05}, {"atom": "La5", "bonds_angstrom": {"O50": 2.303, "O197": 2.342, "O57": 2.364, "O53": 2.443, "O60": 2.852, "O153": 3.07}, "iao_charge": 0.94, "iao_charge_in_the_clean_stack": 1.11}, {"atom": "La24", "bonds_angstrom": {"O168": 2.332, "O202": 2.339, "O164": 2.395, "O54": 2.429, "O184": 2.643, "O209": 2.655}, "iao_charge": 0.97, "iao_charge_in_the_clean_stack": 1.11}], "distances_across_the_defect_angstrom": {"Hf122–La5": 3.49, "Hf122–La19": 3.67, "La19–La24": 3.7, "Hf122–La24": 3.92, "La19–La5": 4.66, "La5–La24": 5.05}, "largest_move_of_a_host_atom_angstrom": {"within 5 Å": 0.16, "beyond": 0.09}, "localised_orbitals": [{"eV": 3.25, "spin": "both", "filling": 1.0, "share_on_the_near_atoms": 0.9, "largest_shares": {"Hf122": 0.24, "La19": 0.16, "La5": 0.13, "La24": 0.1}}], "included_correction_for_periodic_images_eV": 0.0, "near_atoms_angstrom": {"Hf122": [-1.04, 0.43, -1.79], "La19": [2.25, -0.76, -0.65], "O209": [-2.14, -1.17, -1.02], "La5": [-0.76, 2.33, 1.13], "O202": [0.79, -2.41, -1.24], "La24": [-0.66, -2.69, 0.57], "O53": [-2.39, 1.46, -0.48], "O153": [0.12, 2.22, -1.81], "O63": [0.8, 0.03, -2.81], "O78": [3.08, 0.8, 1.11], "O168": [-2.26, -1.64, 1.92], "O197": [-0.14, 1.43, 3.2], "La7": [-0.66, -0.83, 3.56], "O50": [1.28, 3.39, 1.28], "O70": [1.25, -2.0, 3.08], "La9": [-3.82, -0.23, 0.74], "Hf118": [1.83, 1.87, -2.95], "O182": [3.36, 0.95, -1.86], "O201": [-1.57, -0.48, -3.61], "O84": [-2.16, 2.09, -2.94], "O155": [3.45, -2.36, 0.51], "O164": [-1.57, -3.73, -1.38], "O60": [-0.85, 4.46, -0.77], "O54": [0.59, -4.69, 1.12], "O180": [3.84, -1.73, -2.54], "O57": [-1.94, 3.61, 2.73], "O184": [-2.37, -4.6, 1.21]}}, "change of HSE06's formation energy in a cell of twice the area, eV": -0.01}], "to_add_to_HSE06's_formation_energies_eV": {"with O from amorphous La₂O₃ that is in equilibrium with the element La": -5.65}, "agreement_of_the_functionals": {"formation_energies_of_one_sign": "2 of 3"}, "run_times": ["r²SCAN relaxation in our DFT code, 14 runs (209 to 210 atoms): 86 to 2,218 s each on 16 vCPUs (AMD EPYC, Intel Xeon, Intel Xeon 6975P-C).", "search of the defect's forms with the learned potential PET-MAD, 2 runs (209 atoms): 334 to 392 s each on 16 vCPUs (AMD EPYC).", "r²SCAN single point with a search for lower states in our DFT code, 4 runs (209 to 210 atoms): 377 to 1,033 s each on 16 vCPUs (AMD EPYC, Intel Xeon).", "r²SCAN rough single points on the proposed forms in our DFT code (209 atoms): 170 s on 16 vCPUs (AMD EPYC).", "relaxations with a learned potential, and not DFT, 6 runs (209 atoms): 6 to 18 s each on one shared H100.", "HSE06 relaxation in our DFT code, 2 runs (210 to 420 atoms): 26 to 34 s each on one H200.", "HSE06 single point with a search for lower states in our DFT code (210 atoms): 53 s on one H200.", "HSE06 relaxation in our DFT code, 2 runs (209 atoms): 623 to 1,062 s each on 16 vCPUs (AMD EPYC, AMD EPYC 9755).", "HSE06 relaxation in our DFT code (209 atoms): 1,108 s on 32 vCPUs (AMD EPYC).", "HSE06 single point with a search for lower states in our DFT code, 7 runs (209 atoms): 1,034 to 2,579 s each on 32 vCPUs (AMD EPYC, Intel Xeon).", "HISS single point with a search for lower states in our DFT code, 3 runs (209 atoms): 1,070 to 2,093 s each on 32 vCPUs (AMD EPYC).", "HISS single point with a search for lower states in our DFT code (210 atoms): 81 s on one H200.", "TASK single point with a search for lower states in our DFT code, 4 runs (209 to 210 atoms): 364 to 2,422 s each on 16 vCPUs (AMD EPYC, AMD EPYC 9755, Intel Xeon 6975P-C, Intel Xeon Platinum 8488C).", "HSE06 relaxation in our DFT code, 3 runs (419 atoms): 66 to 138 s each on one H100."]}